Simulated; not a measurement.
{"material": "amorphous SiO₂/largely crystalline HfO₂ with an oxide layer of 50% Be and 50% In", "family": "dipole layers between amorphous silica and largely crystalline hafnia", "design": {"dopant": "Be", "codopant": "In", "share": 50}, "added_cations_1e14_per_cm2": {"Be": 3.63, "In": 3.63}, "method": "Learned potentials made this structure. NEP89 quenched the two films, and PET-MAD relaxed them, and then, with every mass set to 25 u, melted the middle of the stack at 5000 K, held it at 3200 K for 4.5 ps, cooled it to 1400 K in 9 ps and then to 100 K, and relaxed it. r²SCAN at 500 eV (PAW, Γ point, dipole correction) then relaxed it for up to 12 steps, towards 0.12 eV/Å. Atoms tagged 0 stayed where the potentials put them, and those tagged 2 moved as one body. The undoped stacks' and crystalline oxides' values were calculated beforehand in the DFT code, with the same PAW files. A threshold shift is the vacuum step of a blank, which is the same stack with a layer of HfO₂, less this stack's.", "check_against_measurements": "This method missed its check: for six elements, differences between mean shifts were 0.32 V off, where 0.25 was allowed and predicting no change gives 0.44. That supports a large change's direction, and not its size. The other quantities are unchecked. No measured shift was compared for Be. No measured shift was compared for In.", "limits": "There is no silicon channel, gate metal or fixed charge, and the layer was put at the interface by hand. The potentials have no explicit long-range electrostatics. PET-MAD's energies favour large dipoles more than r²SCAN's do, so it probably exaggerates differences between layers. The slab's free faces can set its gap. The melt's height is fixed by an assumed volume for each oxide, which the added thickness mostly repeats.", "note": "This is one small glass. Its step scatters from glass to glass by 0.6 to 1.2 V, depending on the layer, so only the mean of many is a prediction. A state's shares are as the DFT code divides it among the atoms, and another division would give other shares.", "zero_of_the_shifts": "The blank only adds HfO₂ to HfO₂, which should shift nothing, yet its vacuum step lies 0.26 ± 0.05 V from that of the stack with no layer, for an unknown cause. So the zero of these shifts is unsure by about that much, and those from the blank were mostly more negative than the measured ones. This layer's mean shift is negative from the blank and positive from the stack with no layer, so the calculation doesn't show which way it moves a threshold.", "threshold_shift_of_all_cells_V": {"mean": -0.078, "standard_error": 0.077, "cells": 125, "mean_from_the_stack_with_no_layer": 0.182}, "r2SCAN": {"vacuum_step_hafnia_less_silica_eV": -0.994, "slab_gap_eV": 3.202, "highest_filled_state_shares": {"O": 0.95, "Si": 0.0, "Hf": 0.05, "Be": 0.0, "In": 0.0}, "lowest_empty_state_shares": {"O": 0.54, "Si": 0.02, "Hf": 0.12, "Be": 0.02, "In": 0.3}, "threshold_shift_V": -0.357, "largest_force_left_eV_per_angstrom": 0.185, "dopants": {"Be": {"effective_coordination_number": 3.16, "oxygen_bond_angstrom": 1.58, "share_of_its_oxygens_on_Si": 0.36, "share_of_its_oxygens_on_Hf": 0.64}, "In": {"effective_coordination_number": 4.56, "oxygen_bond_angstrom": 2.119, "share_of_its_oxygens_on_Si": 0.37, "share_of_its_oxygens_on_Hf": 0.63}}, "Si_O_Si_bridges": 42, "oxygens_on_one_Si": 12, "O_O_bonds": 0}, "structure_from_the_learned_potentials": {"cell_angstrom": [10.5, 10.5, 28.0], "elements": "O O O O Si O O Si O Si O Si O O O O O Si Si O O Si Si Si O Si O O O Si O O O Si Si O O O Si O Si O O Si O Si O O Si O O O O O Si O O O O O O Si O Si Si O O O Si O O Si O O Hf O O O O O Hf O Hf Hf O O O Hf Hf O Hf Hf O O Hf Hf O O O O O O O O O Hf O O Hf Hf O O O O O O O Hf O O O Hf Hf Hf O Hf Hf O O O Hf O O O Hf O O O Hf O Hf O Hf O O O Be O In O In Be O O O In Be O O Be In O", "tags": "111010101100111010101010011111110101000001110000000000011001110011110001112212122212112122222111111122121221212212112121112111222212211221112122111111111111111111", "positions_angstrom": [[10.349, 6.353, 11.641], [8.185, 8.421, 9.739], [9.803, 2.019, 12.319], [5.884, 2.443, 5.548], [1.721, 3.653, 14.575], [0.564, 1.267, 5.463], [8.369, 4.019, 13.899], [8.22, 1.629, 8.348], [8.579, 6.009, 9.591], [3.743, 5.497, 10.583], [4.979, 0.571, 7.314], [3.121, 4.092, 7.731], [6.731, 8.979, 14.364], [0.294, 9.364, 9.583], [1.654, 8.087, 12.46], [8.508, 2.124, 5.309], [9.044, 0.257, 10.728], [9.2, 8.319, 5.926], [1.551, 8.537, 9.002], [8.0, 7.351, 5.32], [5.541, 0.595, 10.023], [5.835, 0.018, 8.567], [9.393, 9.243, 10.423], [1.862, 1.843, 8.826], [3.276, 1.653, 5.68], [4.368, 7.982, 9.011], [8.499, 2.373, 9.759], [3.322, 4.876, 9.163], [0.493, 4.048, 13.566], [1.33, 6.868, 11.391], [9.202, 4.19, 11.454], [1.438, 7.145, 9.808], [7.012, 6.582, 7.597], [8.921, 5.753, 11.162], [3.934, 6.487, 6.218], [3.098, 9.012, 9.354], [9.583, 1.3, 7.545], [5.411, 6.386, 5.524], [4.66, 1.943, 6.498], [0.157, 7.94, 5.276], [6.974, 6.236, 5.995], [1.978, 0.34, 11.983], [3.12, 1.944, 9.762], [9.593, 3.568, 12.91], [1.915, 0.639, 7.734], [9.534, 1.0, 5.942], [1.792, 3.168, 7.863], [2.84, 7.321, 5.359], [8.152, 7.243, 8.557], [7.395, 0.229, 8.16], [2.162, 9.77, 5.473], [4.149, 7.168, 7.66], [7.429, 4.682, 5.677], [3.195, 5.057, 6.443], [1.643, 8.293, 5.856], [5.892, 4.438, 13.866], [4.508, 6.919, 10.246], [9.048, 9.944, 5.675], [7.467, 2.858, 7.59], [9.717, 8.777, 11.964], [2.489, 5.775, 11.612], [5.072, 1.091, 13.889], [4.41, 3.12, 7.587], [1.981, 0.748, 6.089], [4.533, 3.965, 13.092], [0.555, 1.838, 9.846], [5.648, 8.891, 8.706], [4.619, 4.551, 11.577], [7.337, 3.072, 5.982], [9.196, 7.953, 7.529], [1.437, 8.235, 7.453], [9.682, 1.744, 10.664], [6.837, 10.488, 17.115], [0.652, 8.449, 19.12], [2.333, 0.392, 22.296], [0.581, 6.791, 22.72], [2.373, 2.073, 17.397], [2.337, 9.639, 20.711], [1.514, 4.405, 16.025], [5.834, 9.646, 20.708], [9.332, 0.393, 22.294], [5.834, 7.119, 20.909], [9.45, 9.284, 18.55], [5.833, 0.396, 22.292], [3.996, 5.186, 18.036], [8.555, 2.227, 16.144], [5.833, 1.869, 20.902], [7.001, 3.298, 15.469], [7.585, 8.233, 21.192], [7.584, 4.35, 22.665], [5.833, 5.645, 22.297], [0.585, 2.978, 21.194], [4.085, 4.35, 22.668], [0.544, 3.119, 19.011], [5.852, 9.096, 18.351], [9.28, 2.683, 18.062], [4.138, 8.185, 19.029], [2.19, 7.332, 16.343], [3.988, 2.937, 19.16], [9.285, 4.866, 17.077], [0.584, 4.348, 22.665], [9.334, 7.114, 20.899], [9.445, 7.658, 17.155], [7.587, 6.793, 22.719], [7.648, 8.526, 19.05], [7.584, 2.983, 21.191], [2.334, 7.111, 20.906], [9.63, 0.642, 18.031], [4.082, 8.231, 21.196], [2.379, 7.754, 14.426], [7.584, 9.6, 22.667], [0.582, 9.598, 22.662], [7.596, 2.987, 19.006], [2.334, 1.861, 20.904], [4.796, 0.336, 18.325], [6.555, 4.854, 16.591], [4.082, 6.791, 22.724], [5.713, 4.211, 18.455], [9.335, 1.864, 20.904], [5.784, 2.569, 16.952], [4.248, 0.791, 15.245], [2.381, 4.051, 18.338], [4.083, 2.982, 21.194], [0.634, 9.99, 12.969], [0.264, 6.945, 14.62], [2.348, 7.764, 18.272], [2.333, 5.642, 22.297], [5.833, 4.397, 20.71], [4.083, 1.541, 22.72], [4.085, 9.6, 22.669], [0.296, 6.068, 16.505], [7.583, 1.543, 22.717], [9.331, 9.642, 20.709], [6.232, 7.798, 16.798], [2.439, 0.691, 15.969], [9.335, 4.391, 20.708], [0.584, 1.54, 22.723], [2.293, 9.81, 17.529], [7.727, 6.357, 17.281], [1.803, 9.64, 14.617], [9.333, 5.644, 22.291], [4.31, 7.919, 14.168], [0.585, 8.228, 21.191], [2.336, 4.39, 20.712], [4.519, 2.306, 12.932], [6.937, 5.786, 18.886], [6.472, 7.729, 15.267], [1.354, 5.924, 18.269], [7.915, 0.167, 15.363], [6.572, 1.517, 14.345], [3.831, 0.653, 11.116], [5.77, 1.128, 17.419], [9.491, 9.828, 14.375], [1.652, 2.04, 14.714], [7.901, 6.27, 12.343], [2.904, 0.772, 19.01], [5.3, 8.989, 13.696], [7.526, 6.564, 14.855], [4.918, 10.304, 12.912], [7.344, 5.393, 13.628], [8.908, 7.786, 13.775], [3.148, 4.238, 13.945]]}, "structure_after_r2SCAN": {"cell_angstrom": [10.5, 10.5, 28.0], "elements": "O O O O Si O O Si O Si O Si O O O O O Si Si O O Si Si Si O Si O O O Si O O O Si Si O O O Si O Si O O Si O Si O O Si O O O O O Si O O O O O O Si O Si Si O O O Si O O Si O O Hf O O O O O Hf O Hf Hf O O O Hf Hf O Hf Hf O O Hf Hf O O O O O O O O O Hf O O Hf Hf O O O O O O O Hf O O O Hf Hf Hf O Hf Hf O O O Hf O O O Hf O O O Hf O Hf O Hf O O O Be O In O In Be O O O In Be O O Be In O", "tags": "111010101100111010101010011111110101000001110000000000011001110011110001112212122212112122222111111122121221212212112121112111222212211221112122111111111111111111", "positions_angstrom": [[10.259, 6.447, 11.56], [8.173, 8.274, 9.835], [9.882, 1.776, 12.206], [5.884, 2.443, 5.548], [2.072, 3.014, 14.353], [0.564, 1.267, 5.463], [8.722, 3.844, 13.617], [8.22, 1.629, 8.348], [8.791, 5.903, 9.352], [3.802, 5.417, 10.576], [4.979, 0.571, 7.314], [3.121, 4.092, 7.731], [7.007, 8.711, 14.05], [0.31, 9.174, 9.645], [1.693, 8.002, 12.233], [8.508, 2.124, 5.309], [8.962, 0.175, 10.448], [9.2, 8.319, 5.926], [1.558, 8.404, 9.009], [8.0, 7.351, 5.32], [5.609, 0.718, 9.961], [5.835, 0.018, 8.567], [9.389, 9.161, 10.451], [1.862, 1.843, 8.826], [3.276, 1.653, 5.68], [4.377, 7.932, 9.038], [8.514, 2.385, 9.757], [3.319, 4.861, 9.16], [0.863, 3.577, 13.421], [1.33, 6.744, 11.272], [9.834, 4.069, 11.222], [1.476, 6.931, 9.685], [7.012, 6.582, 7.597], [9.041, 5.481, 10.896], [3.934, 6.487, 6.218], [3.08, 8.91, 9.404], [9.583, 1.3, 7.545], [5.411, 6.386, 5.524], [4.66, 1.943, 6.498], [0.157, 7.94, 5.276], [6.974, 6.236, 5.995], [2.135, 0.22, 11.836], [3.113, 1.994, 9.763], [9.95, 3.352, 12.691], [1.915, 0.639, 7.734], [9.534, 1.0, 5.942], [1.792, 3.168, 7.863], [2.84, 7.321, 5.359], [8.152, 7.243, 8.557], [7.395, 0.229, 8.16], [2.162, 9.77, 5.473], [4.149, 7.168, 7.66], [7.429, 4.682, 5.677], [3.195, 5.057, 6.443], [1.643, 8.293, 5.856], [6.196, 4.056, 13.611], [4.545, 6.849, 10.249], [9.048, 9.944, 5.675], [7.467, 2.858, 7.59], [9.741, 8.926, 12.026], [2.525, 5.696, 11.634], [5.539, 0.732, 13.48], [4.41, 3.12, 7.587], [1.981, 0.748, 6.089], [4.836, 3.602, 12.858], [0.56, 1.722, 9.791], [5.623, 8.903, 8.78], [4.7, 4.413, 11.465], [7.337, 3.072, 5.982], [9.196, 7.953, 7.529], [1.437, 8.235, 7.453], [9.68, 1.61, 10.565], [7.315, 10.174, 16.815], [1.343, 7.877, 18.618], [2.952, -0.167, 21.819], [1.2, 6.232, 22.244], [2.907, 1.434, 17.121], [2.956, 9.08, 20.235], [1.94, 3.696, 15.832], [6.453, 9.087, 20.232], [9.951, -0.165, 21.817], [6.452, 6.56, 20.432], [10.127, 8.738, 18.074], [6.452, -0.163, 21.816], [4.386, 4.985, 17.741], [9.018, 1.808, 15.708], [6.452, 1.31, 20.426], [7.446, 2.936, 15.124], [8.203, 7.674, 20.715], [8.203, 3.792, 22.188], [6.452, 5.087, 21.82], [1.204, 2.42, 20.717], [4.704, 3.791, 22.192], [1.107, 2.598, 18.572], [6.436, 8.73, 18.003], [9.824, 2.177, 17.6], [4.767, 7.715, 18.606], [2.737, 6.63, 15.849], [4.612, 2.611, 18.682], [9.717, 4.351, 16.636], [1.202, 3.79, 22.189], [9.953, 6.555, 20.423], [10.026, 7.102, 16.706], [8.205, 6.234, 22.242], [8.279, 8.014, 18.55], [8.203, 2.424, 20.715], [2.952, 6.553, 20.429], [10.256, 0.118, 17.581], [4.701, 7.672, 20.719], [2.755, 7.278, 13.979], [8.203, 9.042, 22.19], [1.201, 9.039, 22.186], [8.163, 2.453, 18.537], [2.952, 1.303, 20.428], [5.315, -0.054, 18.068], [6.978, 4.536, 16.187], [4.7, 6.233, 22.247], [6.178, 3.884, 18.039], [9.954, 1.306, 20.428], [6.252, 2.207, 16.595], [4.736, 0.468, 14.858], [2.88, 3.492, 17.956], [4.702, 2.423, 20.717], [0.936, 9.881, 12.987], [0.747, 6.375, 14.24], [3.096, 6.929, 17.785], [2.952, 5.083, 21.821], [6.452, 3.838, 20.234], [4.702, 0.983, 22.243], [4.704, 9.041, 22.192], [0.782, 5.496, 16.14], [8.201, 0.984, 22.241], [9.95, 9.083, 20.232], [6.744, 7.427, 16.427], [3.002, 0.109, 15.652], [9.953, 3.832, 20.231], [1.202, 0.981, 22.247], [3.029, 9.094, 17.006], [8.222, 5.978, 16.892], [2.238, 9.163, 14.37], [9.952, 5.086, 21.815], [4.636, 7.529, 13.607], [1.203, 7.669, 20.714], [2.955, 3.832, 20.236], [4.924, 1.97, 12.565], [7.537, 5.321, 18.501], [6.95, 7.438, 14.904], [1.798, 5.325, 17.891], [8.264, -0.192, 15.011], [7.032, 1.199, 13.911], [3.911, 0.604, 10.984], [6.252, 0.79, 17.17], [9.982, 9.334, 14.52], [1.905, 1.386, 14.428], [7.808, 5.688, 11.874], [3.354, -0.03, 18.596], [5.641, 8.635, 13.277], [7.954, 6.288, 14.434], [5.268, 9.963, 12.522], [7.578, 5.075, 13.285], [9.504, 7.417, 13.61], [3.467, 3.652, 13.751]]}, "run_times": ["melt and quench of 2 cells with the learned potential PET-MAD, 64 runs (162 atoms): 2,107 to 5,176 s each on 4 vCPUs (AMD EPYC, Intel Xeon).", "r²SCAN relaxation, 128 runs (162 atoms): 114 to 849 s each on 16 vCPUs (AMD EPYC, Intel Xeon).", "HSE06 single point, 4 runs (162 atoms): 663 to 802 s each on 16 vCPUs (Intel Xeon)."]}